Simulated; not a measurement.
{"formula": "Hf2Zn3In", "space_group": "Fmmm", "property": "electric field gradients and quadrupole couplings", "method": {"name": "r²SCAN", "program": "dft", "known_error": "In our tests on 74 crystals, 83 quadrupole couplings of various elements lay typically 10% from the measured ones, and within 25% four times in five, though small ones can be far off."}, "notes": ["The gradients are for atoms at rest. Vzz is the tensor's principal value of largest size. A coupling is the size of eQVzz/h, for the isotope's tabulated quadrupole moment Q (Stone, IAEA, INDC(NDS)-0833, 2021). A site's number counts its element's sites in the structure's order.", "Spin–orbit coupling is left out, which can move the gradients at and beside Hf and In. In our tests it moved some heavy elements' by next to nothing, and Bi's in Bi₂Se₃ by over half."], "structure": {"cell": {"a": 6.325, "b": 8.829, "c": 15.278}, "sites": [["Hf", "8f", 0.25, 0.25, 0.25], ["Hf", "8g", 0.2437, 0, 0], ["Zn", "8i", 0, 0, 0.1619], ["Zn", "16m", 0, 0.2426, 0.0806], ["In", "8i", 0, 0, 0.3343]], "relaxed_in": "r²SCAN", "starting_structure": "a calculated one from the Alexandria database"}, "values": {"sites": {"Hf1": {"Vzz_1e21_V_per_m2": -31.0, "asymmetry": 0.01, "isotope": "177Hf", "quadrupole_coupling_size_MHz": 2528, "highest_NQR_line_MHz": 542}, "Hf2": {"Vzz_1e21_V_per_m2": -31.4, "asymmetry": 0.02, "isotope": "177Hf", "quadrupole_coupling_size_MHz": 2555, "highest_NQR_line_MHz": 548}, "Zn1": {"Vzz_1e21_V_per_m2": 4.01, "asymmetry": 0.31, "isotope": "67Zn", "quadrupole_coupling_size_MHz": 11.8, "highest_NQR_line_MHz": 3.49}, "Zn2": {"Vzz_1e21_V_per_m2": 3.65, "asymmetry": 0.28, "isotope": "67Zn", "quadrupole_coupling_size_MHz": 10.8, "highest_NQR_line_MHz": 3.18}, "In": {"Vzz_1e21_V_per_m2": 7.1, "asymmetry": 0.09, "Vzz_axis": "along a", "isotope": "115In", "quadrupole_coupling_size_MHz": 133, "highest_NQR_line_MHz": 22.1}}}, "ground_state": {"method": "r²SCAN", "program": "dft", "energy_above_hull_meV_per_atom": 31, "magnetic_order": "none"}, "notes_on_the_results": {"notes": ["By Löwdin's projections, In's p orbital along the axis of Vzz holds 1.03 electrons, and the two across it 1.07 each on average. These counts move charge from anions to cations, so they compare only between sites with like neighbours, and to about 0.03 electron. In our tests an imbalance of under 0.2 electron followed the gradient poorly.", "At Hf1, Hf2, Zn1 and Zn2, a coarser mesh of k-points may change the gradient by up to a quarter, or by 0.04 × 10²¹ V/m² where it is small."]}, "run_times": {"this_property": ["r²SCAN single point with electric field gradients, 2 runs (12 atoms): 14 s (504 k-points) and 22 s (1,008 k-points) on 16 vCPUs (AMD EPYC).", "r²SCAN single point (12 atoms, 504 k-points): 17 s on 16 vCPUs (AMD EPYC).", "Together these used 14 vCPU-minutes."]}}